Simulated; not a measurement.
{"series": "Selective deposition: each precursor, with no inhibitor, on two surfaces. The first is bare NiSi(010), in the setting Pnma, whose b is the shortest axis, and the second is amorphous SiO₂ with 4.1 OH per nm²", "what_changes": "the precursor", "about": "These values are gathered from the members' own records, and the series may have further members that aren't given here. A pair of members is compared in the methods that have both. The methods disagree on it if two put it in opposite orders, each by more than any stated margin, and it's otherwise too close to tell if one is within that margin. Signs are counted likewise. A percentage is null where the mean size is within the margin. Agreement between methods doesn't show that they're right.", "quantities": [{"quantity": "log₁₀ of the precursor's uptake on the first surface over that on the second, at 250 °C", "methods_and_checks": ["Plane-wave PAW DFT, on periodic slabs. Learned potentials quenched any glass and proposed the poses and paths, and r²SCAN+rVV10 refined the lowest, so it gives the structures, bond lengths and charges. The other functionals' energies are single points on those structures, with hybrids only where the slab has a gap. A lower pose or path may exist, and only a few sorts of first reaction were searched. Rates are by transition-state theory, with the precursor at 10 Pa, and some vibrations only estimated. They can't exceed the collisions, so methods that reach that limit agree whatever their barriers. The precursor's uptake is how often an empty site gains it for at least a second. Where the bound molecule stays that long, every collision is assumed to count, less any that a calculated saddle before that state turns back. Otherwise it's the collisions times the chance of its likeliest reaction that leaves its central atom there. It has a range where a product can fall back or carry that atom off, or where the whole molecule, if it ignored its neighbours, would fill most sites but leaves within a second, as the further step that uses that state up takes a second or no time. Where r²SCAN+rVV10 has a by-product leave within that second, its calculated exit is the further step, and gives no range. A method that gives a member such a range has no value for it, so the tallies leave it out, and can overstate the agreement. An H that splits off on a metal is assumed not to return. rev-vdW-DF2 and optB88-vdW are close kin, so their agreement shows little. A star marks what is bound to the surface, and ·H a molecule or ligand that has taken up a hydrogen. This method's transition states missed our check against measurements: r²SCAN+rVV10 put 18 of 19, mostly of small molecules on silicon and metals, lower against the gas than experiments do, and was off by 0.38 eV on average (76% of their mean size, or 3.7 decades in a rate at 250 °C), and rev-vdW-DF2 by 0.30 eV (59%). A second check judged r²SCAN+rVV10's mean errors by pass marks that we fixed beforehand. Its measurements are mostly of small molecules, and its desorptions mostly of weakly bound ones, near 200 K. The 55 free-energy barriers to desorption from metals were 22% off, mostly too high, which passes, but is no better than guessing one value for all (rev-vdW-DF2 was 30% off, mostly too low, and misses). Without Au and Ag r²SCAN+rVV10's error is 32%, which would miss. The 31 on bare oxides and graphite were 18% off, which passes (rev-vdW-DF2 was 29% off, and misses). The 20 prefactors of desorption were 1.5 decades off, mostly too high, which only just passes, but is no better than guessing one value for all. The 16 free-energy barriers to a first reaction on metals were 26% off, mostly too low, which misses (rev-vdW-DF2 was 26% off, mostly too low, and misses). The 14 free-energy barriers to a layer's decomposition on metals were 51% off, mostly too high, which misses, and is no better than guessing one value for all (rev-vdW-DF2 was 50% off, and misses). The worst was four times too high, in a perfect layer that left its fragments no free site, and 3 more layers gave no value. The 10 chances that a precursor reacts at a collision were 4.2 decades off, too high in 8, which misses, and is no better than guessing one value for all (rev-vdW-DF2 was 4.0 decades off, too high in 8, and misses). About half of those references are our estimates from the dose that saturates a face, whereas the calculation is for its best site. The 12 chances that H₂ or CH₄ reacts at a collision with a metal were 1.6 decades off, too high in 12, which passes (rev-vdW-DF2 was 1.0 decades off, too high in 10, and passes). The 43 full layers' densities were 27% off, which misses. On metals the outcome was right for 42 of 43 molecules that react on heating, and 18 of 27 that leave whole, which misses. Another 5 of its slowest cases hadn't ended. No rate was checked for a precursor of Mo, Ru or Hf, on a native oxide, or for any precursor on a layer. Such calculations failed our test of whether they predict a measured selectivity. A kinetic rule, which we fixed beforehand, turned their energies into a call of growth on one surface, on the other, or with no selectivity. It was right for 22 of 50 published cases (44%), where always saying “no selectivity” is right for 25. Of the 25 selective cases it got 6 and had 3 backwards, and it called 9 of the other 25 selective. Where all the functionals agreed it was right for 19 of 38. On 24 further cases it got 11, as does that same guess. This tests the slabs, the energies and that rule together, and says nothing of any one energy's accuracy. The simpler comparisons of rates that are given here weren't tested themselves, and neither they nor the methods' agreement should be read as a forecast of whether or where a film grows. Each surface is one small, ideal patch, which is taken to stay as it is. A rate is that of the most reactive site that was found, however scarce, so a face with few such sites can seem as reactive as one with many. Steps, grain boundaries, dirt, later reactions, the precursor's decomposition in the gas and the growth of nuclei are left out, so a ratio of first steps' rates isn't a film's selectivity."], "members": [{"member": "Hf(MeCp)₂Me(OMe) [methoxo(methyl)bis(methylcyclopentadienyl)hafnium]", "note": "By r²SCAN+rVV10, on NiSi(010) the precursor is taken up by reacting (Hf(MeCp)₂Me(OMe) → HfC₁₃H₁₇O* + CH₃*), at about 10^4 s⁻¹. On SiO₂ the precursor is taken up by reacting (O–H* + Hf(MeCp)₂Me(OMe) → O–Hf(MeCp)₂(OMe)* + CH₄), at about 10^3 s⁻¹. Its calculated uptake is within tenfold on the two by all 3 methods. It's over 1 s⁻¹ on both by all 3 methods. Its binding on NiSi(010) has these doubts. The single point of the bound molecule has a force of 0.24 eV/Å, where the run that made its structure had 0.02. That run had no spin, and the single point has moments. Its reaction on NiSi(010) has these doubts. Its reaction energy is that of a lower form of the product, to which no way was calculated. Its reaction on SiO₂ has these doubts. Another proposed path, which might be lower, came to nothing in DFT.", "r²SCAN+rVV10": 0.8, "rev-vdW-DF2": 0.4, "optB88-vdW": -0.1}, {"member": "HfCl₄ [hafnium tetrachloride]", "note": "By r²SCAN+rVV10, on NiSi(010) the precursor binds by 2.2 eV and stays, and is assumed to be taken up at every collision, which is an upper limit, as any barrier on its way in is left out. On NiSi(010) the face has to rearrange to reach its bound state. On SiO₂ the precursor is taken up by reacting (O–H* + HfCl₄ → O–HfCl₃* + HCl), at about 10^4 s⁻¹. Its calculated uptake is within tenfold on the two by r²SCAN+rVV10, but left undecided between the two by rev-vdW-DF2 and optB88-vdW. It's over 1 s⁻¹ on both by r²SCAN+rVV10. Its binding on NiSi(010) has these doubts. The face has rearranged under the bound molecule, in that 2 of its Ni–Si and 1 of its Si–Si bonds parted. The binding includes that, and no barrier to it was searched for.", "r²SCAN+rVV10": 0.0}, {"member": "HfCp(NMe₂)₃ [(cyclopentadienyl)tris(dimethylamido)hafnium]", "note": "By r²SCAN+rVV10, on NiSi(010) the precursor is taken up by reacting (HfCp(NMe₂)₃ → C₁₁H₂₂HfN₃* + H*, by C–H scission), at about 10^4 s⁻¹. On NiSi(010) that uptake is an empty site's, but most sites hold the whole molecule, and so react at about 10^1 s⁻¹. On NiSi(010) that holds only if the H that it loses doesn't return. On SiO₂ the precursor is taken up by reacting (O–H* + HfCp(NMe₂)₃ → O–Hf(C₅H₅)(NMe₂)₂* + HNMe₂), at about 10^4 s⁻¹. Its calculated uptake is within tenfold on the two by r²SCAN+rVV10, but left undecided between the two by rev-vdW-DF2 and optB88-vdW. It's over 1 s⁻¹ on both by r²SCAN+rVV10. Its reaction on NiSi(010) has these doubts. On its path the molecule comes near its periodic image, so the values include that contact. Its reaction energy is that of a lower form of the product, to which no way was calculated. Its binding on SiO₂ has these doubts. One of its paths starts from a minimum at about -1.8 eV in r²SCAN+rVV10, which lies below the bound molecule but wasn't counted as whole. A molecule that settles there is held more firmly, and may face higher barriers, than is given.", "r²SCAN+rVV10": -0.4}, {"member": "MoCl₅ [molybdenum pentachloride]", "note": "By r²SCAN+rVV10, on NiSi(010) the precursor binds by 4.6 eV and stays, and is assumed to be taken up at every collision, which is an upper limit, as any barrier on its way in is left out. On SiO₂ the precursor is taken up by reacting (O–H* + MoCl₅ → O–MoCl₄* + HCl), at about 10^3 s⁻¹. Its calculated uptake is at least tenfold faster on NiSi(010) by r²SCAN+rVV10 and rev-vdW-DF2, but within tenfold on the two by optB88-vdW. It's over 1 s⁻¹ on both by all 3 methods. Its reaction on SiO₂ has these doubts. Another proposed path, which might be lower, came to nothing in DFT.", "r²SCAN+rVV10": 1.0, "rev-vdW-DF2": 2.0, "optB88-vdW": 0.0}, {"member": "MoOCl₄ [tetrachlorooxomolybdenum]", "note": "By r²SCAN+rVV10, on NiSi(010) the precursor binds by 4.6 eV and stays, and is assumed to be taken up at every collision, which is an upper limit, as any barrier on its way in is left out. On SiO₂ the precursor is taken up by reacting (O–H* + MoOCl₄ → O–MoOCl₃* + HCl), at about 10^1 s⁻¹. On SiO₂ that reaction may have an easier way than the one that is given, so the rate may be too low. Its calculated uptake is at least tenfold faster on NiSi(010) by all 3 methods. It's over 1 s⁻¹ on both by all 3 methods. Its reaction on SiO₂ has these doubts. Its top is that of an earlier step, on the one way that DFT traced back from its path's start, and another way might be lower.", "r²SCAN+rVV10": 2.7, "rev-vdW-DF2": 3.6, "optB88-vdW": 2.4}, {"member": "Ru(tmm)(CO)₃ [tricarbonyl(trimethylenemethane)ruthenium]", "note": "By r²SCAN+rVV10, on NiSi(010) the precursor is taken up by reacting (Ru(tmm)(CO)₃ → Ru(tmm)(CO)₂* + CO*, with further changes of bonds), at about 10^4 s⁻¹. On NiSi(010) that uptake is an empty site's, but most sites hold the whole molecule, and so react at about 10^3 s⁻¹. On SiO₂ the precursor is taken up by reacting (O–H* + Ru(tmm)(CO)₃ → O–Ru(CO)₃(tmm·H)*), at about 10^-4 s⁻¹. Its calculated uptake is at least tenfold faster on NiSi(010) by all 3 methods. Its binding on NiSi(010) has these doubts. The bound molecule has a bond far longer than in the gas (Ru–C, by 24%), so it's only loosely called whole. The lowest pose, at -2.51 eV in r²SCAN+rVV10, has one of the molecule's own bonds open. It isn't taken as the bound molecule, as a reaction's path opens such a bond on its way. That can be easy, and a molecule that settles in that pose is held more firmly, and may face higher barriers, than is given. Its reaction on NiSi(010) has these doubts. Bonds other than its own changed too, and the energies include that. Its reaction on SiO₂ has these doubts. Its reaction energy is that of a lower form of the product, to which no way was calculated.", "r²SCAN+rVV10": 8.0}, {"member": "RuO₄ [ruthenium tetroxide]", "note": "By r²SCAN+rVV10, on NiSi(010) the precursor binds by 7.8 eV and stays, and is assumed to be taken up at every collision, which is an upper limit, as any barrier on its way in is left out. On NiSi(010) its bound state already has a bond far longer than in the gas, and so is partly reacted. On SiO₂ the precursor is taken up by reacting (O–H* + RuO₄ → O–RuO₃(OH)*), at under 10^-10 s⁻¹, or at about 10^-6 s⁻¹ if that product, which can fall back, is used up at once. Its calculated uptake is at least tenfold faster on NiSi(010) by all 3 methods. Its binding on NiSi(010) has these doubts. The bound molecule has a bond far longer than in the gas (Ru–O, by 23%), so it's only loosely called whole."}]}, {"quantity": "the precursor's binding energy on the first clean surface less that on the second, in eV, which is negative where the first binds it more strongly"}]}